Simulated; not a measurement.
{"formula": "BaSr2GaO4F", "space_group": "I4/mcm", "property": "point defect", "of": {"defect": "Ba vacancy"}, "method": {"name": "HSE06 supercell at one k-point, with the atoms held where r²SCAN left them after a search in PBEsol, and corrected for its size", "program": "VASP 6.6.1, with our DFT code for the band gap and the permittivities, and pydefect 0.10.1 for the correction", "known_error": "This sort of defect wasn't checked systematically, but donors' levels deeper than 0.1 eV were 0.3 eV from measured ones on average, and anion vacancies' 0.5 eV; it binds localised holes less deeply than our study in r²SCAN, by up to 2 eV in the widest gaps."}, "notes": ["Charges from +2 to −2 were calculated, in a supercell of 72 atoms whose images lie 9.8 Å apart. There, at one mean-value k-point, away from Γ, VASP relaxed 24 defect structures with PBEsol, and then, with r²SCAN, the best at each charge that the defect held. A relaxation stops, often at its first step in the second functional, once it is predicted to gain under 4 meV more in the first or 8 meV in the second, and that gain is counted. One that runs out of steps may have up to 50 meV left. The size correction (after Kumagai and Oba) uses a static permittivity of 13.5 to 14.7 by axis.", "Only the nearest neighbours are listed, so longer bonds may be left out.", "The remaining notes are on the crystal's structure and ground state.", "The gap in r²SCAN is typically 20 to 30% too narrow, by our tests."], "caution": "Some of these results are doubtful; see the notes after them.", "structure": {"cell": {"a": 6.904, "c": 11.427}, "sites": [["Ba", "4a", 0, 0, 0.25], ["Sr", "8h", 0.1676, 0.6676, 0], ["Ga", "4b", 0, 0.5, 0.25], ["O", "16l", 0.1432, 0.6432, 0.3577], ["F", "4c", 0, 0, 0]], "relaxed_in": "r²SCAN", "starting_structure": "a calculated one from the Materials Cloud three-dimensional crystals database, as copied in the data set Massive Atomic Diversity"}, "values": {"host_band_gap_eV": 5.73, "stable_charges": [2, 0, -2], "further_charges_may_be_stable": true, "transition_levels": [{"charges": "+2/0", "above_valence_band_eV": 0.02, "below_conduction_band_eV": 5.71}, {"charges": "0/-2", "above_valence_band_eV": 1.15, "below_conduction_band_eV": 4.58}]}, "ground_state": {"method": "r²SCAN", "program": "our DFT code", "energy_above_hull_meV_per_atom": 0, "magnetic_order": "none"}, "notes_on_the_results": {"notes": ["VASP then ran HSE06 on four of the defect's structures and on the perfect cell, with the atoms held. Those are the states that were stable in r²SCAN or might become so, and the hybrid hasn't tested any other charge. The valence-band top is the perfect cell's highest level, moved by r²SCAN's step from its k-point to the true top, and the gap of 5.7 eV is HSE06's by our DFT code.", "As the Fermi level rises through the gap, the defect's charge goes from +2 to 0, then −2. (+2/0) lies 0.02 eV above the valence-band top and 5.71 eV below the conduction-band bottom. It takes more than one electron at once, and there the charge +1 lies at most 0.02 eV higher (which is what a free hole adds to the charge of 0), so the size of any negative U isn't known. (0/−2) lies 1.15 eV above the valence-band top and 4.58 eV below the conduction-band bottom. It takes more than one electron at once (negative U), and there the charge −1 lies 0.23 eV higher.", "Counting from the valence-band top, the study from r²SCAN's energies, in the same gap, has (0/−1) unsettled at 0.59 eV; (−1/−2) at 1.42 eV. That study's energy at a charge of −1 isn't plain r²SCAN's, whose self-interaction tends to spread a carrier. The trapped hole's energy is taken from its orbital, as calculated in the same structure without that carrier.", "At a charge of −2, its 2 nearest F (at first 2.86 Å away) move about 0.1 Å outwards, its 8 nearest O (at first 2.93 Å away) move about 0.15 Å outwards, and its 4 nearest Ga (at first 3.45 Å away) move by under 0.05 Å on average. At a charge of 0, its 2 nearest F (at first 2.86 Å away) move about 0.1 Å outwards, its 8 nearest O (at first 2.93 Å away) move by up to 0.3 Å outwards and 0.4 Å inwards, and its 4 nearest Ga (at first 3.45 Å away) move about 0.05 Å inwards, and two O have formed a bond of 1.50 Å. At a charge of +2, one O atom nearby moves 2.5 Å, and then has 1 O at 1.41 Å, while one other O atom moves 1.3 Å, and 3 atoms have between them formed 2 O–O bonds of 1.41 to 1.48 Å.", "At a charge of +2, HSE06 leaves a force of 0.8 eV/Å, net of any in the perfect cell, on an atom, so that state might gain up to some tenths of an eV by relaxing. With self-interaction taken out, the study in r²SCAN traps a hole 1.42 eV from the valence-band top, at a charge of −1. Methods can differ by half an eV or more on such a carrier, even on one structure.", "At a charge of 0 or above, the vacancy's holes can bond the anions around it in many ways. So further starting structures brought those anions together, or moved one towards the empty site. The most promising new structures, if any, were also relaxed in r²SCAN, and count where it finds them clearly lower. A still lower one isn't ruled out. That near the valence-band top, and at so high a charge, (+2/0) may not lie in the gap at all, given the error of the correction for the cell's size.", "In the study in r²SCAN, the last hole at a charge of +2 is bound hardly more deeply, if at all, than one that traps itself in the perfect crystal, which gains 0.75 eV with its self-interaction avoided. So it may belong or pass to the host, and that charge may not be stable. HSE06 often makes so wide a gap too narrow, by a few tenths of an eV or, in the widest, by over 2 eV, so levels may lie further from one edge or both than is given, and one just inside the true gap may be missed."]}, "run_times": {"this_property": ["Our DFT code, r²SCAN single point (18 atoms, 32 k-points): 5 s on 4 vCPUs (Intel Xeon 6975P-C).", "Our DFT code, HSE06 single point with band energies (18 atoms, 3×3×3 k-mesh, bands at 1 k-point): 40 s on 16 vCPUs (AMD EPYC).", "Our DFT code, r²SCAN single point with band energies (18 atoms, 75 k-points, bands at 4 k-points): 12 s on 4 vCPUs (AMD EPYC).", "Our DFT code, r²SCAN DFPT Γ-point phonons, permittivity and Born charges with their ground state (18 atoms, 32 k-points, further k-points of its own for the field's response): 28 s on 16 vCPUs (AMD EPYC).", "pydefect, finite-size charge corrections, 29 runs: 2 to 3 s each on 4 vCPUs, summing to 64 s.", "Its runs, timed or not, include those on the perfect crystal, and the semilocal search for the defect's structures."]}}